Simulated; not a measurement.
{"property": "capture of carriers at a defect's level", "host": "wurtzite AlN", "formula": "AlN", "space_group": "P6_3mc", "defect": "Zn on a site of Al next to a vacancy of N", "symbol": "Zn_Al–v_N", "level": "(+1/0)", "series": ["Capture at the levels of Zn_Al–v_N in wurtzite AlN", "Capture at the (+1/0) level of Zn_Al in wurtzite AlN, alone and with a neighbouring defect", "Capture at the (+1/0) level of v_N in wurtzite AlN, alone and with a neighbouring defect"], "method": "Every value is calculated by DFT, and not measured, in our plane-wave PAW DFT code. Each is under its method's name: the screened hybrid HSE06; DD-r²SCAN, which is r²SCAN with a share of 1/ε∞ = 0.236 of unscreened exact exchange; the middle-range hybrid HISS; or plain r²SCAN, whose gap is too narrow. The cell has 160 sites, on r²SCAN's lattice, with one mean-value k-point and smooth cutoffs centred on 480 eV (HSE06 and HISS) and 510 eV (DD-r²SCAN and r²SCAN). Each charge's start came from a search of many sites, shapes and spins in r²SCAN and HSE06, on an earlier build. HSE06 relaxed those starts. To find two states that a downhill path joins, one charge's structure is then given the other charge and relaxed. Each method relaxed both states at those spins, and followed each along the line through the minima, with closed shells kept unpolarised. Lower electronic states were searched for at both minima's structures, and not at the other points. The points take a looser SCF tolerance than the default, which moved a test's energy by under 0.2 meV. Where the carrier leaves its orbital on the defect, the difference of the two curves is extended as a straight line. Levels have Kumagai and Oba's correction (Phys. Rev. B 89, 195205), and count from that method's own band edges. The ions beyond the cell are added, as a second vibration that a point charge displaces, to the relaxation energies, Huang–Rhys factors, light, barriers and cross-sections. Cross-sections follow Alkauskas, Yan and Van de Walle (Phys. Rev. B 90, 075202), on each method's anharmonic curves. All take HSE06's electron–phonon coupling with the bands within 26 meV of the edge, uncorrected for the cell's charge, and a point charge's Sommerfeld factor at HSE06's harmonic mean mass. That analysis is by our own code. There is no spin–orbit coupling, dispersion term, vibrational entropy or narrowing of the gap by vibrations.", "lab_check": {"result": "This kind missed most of the marks that were set before it was compared with measurements. Only its levels passed. The figures are HSE06's, mostly for Si, Ge and GaN, and no gate oxide or silicon nitride was checked.", "levels": "Passed in HSE06 and DD-r²SCAN, and missed in the other two. 55 of 57 were found, and missed by 0.13 eV on average (10% of the gap), and by up to 0.67. DD-r²SCAN's missed by 0.13, HISS's by 0.18 and r²SCAN's by 0.28. Differences within a host missed by 0.14 eV, which is 90% of their mean size, though those over 0.2 eV had the right sign in 93% of pairs. The only three in oxides (Ga₂O₃ and ZnO) were all about 0.4 eV too shallow (34 to 71% of their depth). HSE06's gaps of GaN and AlN are 8% too narrow, and the other hybrids' 5 to 16% too wide. Oxides' gaps may be further off.", "relaxation_energies": "Missed. 20 were too large by 0.17 eV on average (53% of the measured mean), as an offset and not a factor, and the other hybrids' were larger still. In GaN about 0.07 eV of that comes from how the measured ones are defined. Changes within a host were good to 28%, and those over 0.1 eV had the right sign in 96% of pairs. Ten phonon energies were 37% too low, largely as they leave out the ions beyond the cell.", "light": "Missed. All 16 energies were too low, by 0.45 eV on average (17%; DD-r²SCAN's missed by 12% and HISS's by 11%) and by up to 1.3 in ZnO, though changes over 0.2 eV within a host all had the right sign. Ten widths in GaN were within 11% on average, but their order was unreliable.", "cross_sections": "Missed badly. 30 of 44 got a value. The 16 that release under three times their relaxation energy were off by a median factor of 10, and by up to 10⁵. The other 14 were off by a median factor of about 6,000, and by up to 10¹⁰ or more, nearly all too low, as were all 7 at attractive centres.", "barriers": "Missed. The cross-sections' own had a value for only 11, which missed by 0.02 eV on average, or as much as their size. Of the 16 classical barriers on the curves, 8 were under 0.1 eV, and the rest were 0.12 to 2.3 eV. So a high barrier or a small cross-section here doesn't show that the real capture is slow."}, "known_error": "A random sample, of 69 levels of 25 defects, was repeated in HSE06 in a cell about twice as large, at one k-point. In gaps over 2 eV the levels moved by 0.3% of the gap on average, the relaxation energies by 1.5% of their mean and the barriers by 5% of theirs. In narrower gaps those were 1.3%, 7% and 27%, the last mostly in a few cases. Cross-sections typically moved under twofold, but at worst by over 10⁵ (in Ge). By the later, fuller set of those repeats, about one in nine distances between the minima, and one in seven Huang–Rhys factors, moved by 10% or more. Searching 26 crossings in all coordinates changed their barriers by about 20% of their mean, and lowered 5 by over 0.1 eV. In a small cell, VASP's HSE06 repeated 172 sums of the two relaxation energies to 0.3% of their mean in the wider gaps, and to 0.5% in the narrower. In one more it ended in another electronic state, and was 55% higher. A barrier that rests on an extended curve is rough. Searching 61 defects again, with three times the random moves, found a lower state at 7 of their 183 stable charges (4%).", "definitions": "Q is the mass-weighted distance along the straight line from the higher charge's minimum (x = 0) to the lower's (x = 1). A charge's relaxation energy is its energy at the other's structure above its own minimum. Its phonon energy is from the cell's curvature along Q about that minimum, and its Huang–Rhys factor counts the phonons in its relaxation. A barrier on the curves is the least classical energy at which the two states meet, with the carrier at its band's edge. Tunnelling or a crossing off the line can make a real activation energy far lower, and a repulsive centre's field adds to it. Marcus's is (released − λ)²/4λ, for the mean relaxation energy λ, where the two are within twofold. A capture is inverted if it releases more than the final charge's relaxation energy. Light's energies are vertical ones, between the level and that band's edge. They're given where they lie in the gap and both charges keep the carrier on the defect, and don't show that it glows. A width is at half height, for a Gaussian. It takes one vibration along the line for all those in the cell, and so is narrower than they would give wherever soft and stiff ones both take part. A cross-section is for direct capture by many phonons alone, into one final structure, and is the coefficient over √(3kT/m), with the density-of-states mass. It leaves out capture through excited or hydrogen-like states, other vibrations, Auger capture and light, so a real one can be far larger. The carrier is taken to be in its band, though many oxides trap holes by themselves. A host's atom between the sites, with an empty site beside it, has sometimes just swung aside by about 1 Å, with its bonds whole. A small v is a vacancy.", "band_gap_eV": {"HSE06": 5.59, "DD-r²SCAN": 6.65, "HISS": 6.62, "r²SCAN": 4.91}, "level_above_valence_band_eV": {"HSE06": 1.46, "DD-r²SCAN": 2.05, "HISS": 2.02, "r²SCAN": 0.96}, "distance_between_the_minima_u½Å": {"HSE06": 2.87, "DD-r²SCAN": 2.95, "HISS": 2.95, "r²SCAN": 2.94}, "longest_move_of_an_atom_Å": {"HSE06": 0.33, "DD-r²SCAN": 0.34, "HISS": 0.35, "r²SCAN": 0.3}, "part_of_each_relaxation_energy_from_ions_beyond_the_cell_eV": 0.2, "states": [{"charge": 1, "net_spin_μB": 1, "structure_in_HSE06": "One Zn lies on a 4-fold site of Al, with 3 N at 1.95 to 1.97 Å. A 4-fold site of N is empty, 2.05 Å from the Zn.", "relaxation_energy_eV": {"HSE06": 1.03, "DD-r²SCAN": 1.1, "HISS": 1.16, "r²SCAN": 0.96}, "phonon_energy_meV": {"HSE06": 28, "DD-r²SCAN": 28, "HISS": 29, "r²SCAN": 26}, "Huang_Rhys_factor": {"HSE06": 32.0, "DD-r²SCAN": 34.0, "HISS": 35.0, "r²SCAN": 31.0}}, {"charge": 0, "net_spin_μB": 0, "structure_in_HSE06": "One Zn lies on a 4-fold site of Al, with 3 N at 2.01 to 2.02 Å. A 4-fold site of N is empty, 1.82 Å from the Zn.", "relaxation_energy_eV": {"HSE06": 1.18, "DD-r²SCAN": 1.22, "HISS": 1.27, "r²SCAN": 1.12}, "phonon_energy_meV": {"HSE06": 34, "DD-r²SCAN": 34, "HISS": 35, "r²SCAN": 32}, "Huang_Rhys_factor": {"HSE06": 30.0, "DD-r²SCAN": 32.0, "HISS": 32.0, "r²SCAN": 30.0}}], "electron_capture": {"reaction": "Zn_Al–v_N(+1) + e⁻ → Zn_Al–v_N(0)", "centre": "attractive", "energy_released_eV": {"HSE06": 4.13, "DD-r²SCAN": 4.59, "HISS": 4.6, "r²SCAN": 3.94}, "barrier_on_the_curves_eV": {"DD-r²SCAN": "over 2.5", "HISS": "over 2.5"}, "Marcus's_barrier_eV": {"HSE06": 2.07, "DD-r²SCAN": "over 2.5", "HISS": 2.36, "r²SCAN": 2.03}, "emitted_light_eV": {"HSE06": 2.95, "DD-r²SCAN": 3.37, "HISS": 3.33, "r²SCAN": 2.82}, "its_width_at_0_K_eV": {"HSE06": 0.54, "DD-r²SCAN": 0.54, "HISS": 0.55, "r²SCAN": 0.52}, "absorbed_light_that_frees_the_carrier_eV": {"HSE06": 5.16, "DD-r²SCAN": 5.7, "HISS": 5.76, "r²SCAN": 4.9}, "doubts_on_the_cross_section": "In HSE06 the capture releases over three times its relaxation energy, where one vibration gives far too little, and other routes usually take over. An attractive centre often captures much faster through its hydrogen-like states.", "direct_multiphonon_cross_section_at_300_K_cm²": {"HSE06": "under 1e-24", "DD-r²SCAN": "under 1e-24", "HISS": "under 1e-24", "r²SCAN": "under 1e-24"}, "in_HSE06": {"coupling_eV_per_u½Å": 0.074, "coupling_taken_at": "Zn_Al–v_N(0)", "Sommerfeld_factor_at_300_K": 11.0}}, "hole_capture": {"reaction": "Zn_Al–v_N(0) + h⁺ → Zn_Al–v_N(+1)", "centre": "neutral", "energy_released_eV": {"HSE06": 1.46, "DD-r²SCAN": 2.05, "HISS": 2.02, "r²SCAN": 0.96}, "barrier_rests_on_an_extended_curve_in": "DD-r²SCAN", "barrier_on_the_curves_eV": {"HSE06": 0.06, "r²SCAN": 0.0}, "Marcus's_barrier_eV": {"HSE06": 0.03, "DD-r²SCAN": 0.17, "HISS": 0.13, "r²SCAN": 0.0}, "emitted_light_eV": {"HSE06": 0.43, "DD-r²SCAN": 0.95, "HISS": 0.86}, "its_width_at_0_K_eV": {"DD-r²SCAN": 0.52, "HISS": 0.53}, "absorbed_light_that_frees_the_carrier_eV": {"HSE06": 2.64, "DD-r²SCAN": 3.27, "HISS": 3.29, "r²SCAN": 2.08}, "doubts_on_the_cross_section": "With the coupling at Zn_Al–v_N(0) instead, HSE06 gives 3.8e-18 cm².", "direct_multiphonon_cross_section_at_300_K_cm²": {"HSE06": 3.6e-16, "DD-r²SCAN": 5.4e-18, "HISS": 1.7e-17, "r²SCAN": 1.5e-15}, "its_range_among_the_hybrids_in_decades": 1.8, "in_HSE06": {"coupling_eV_per_u½Å": 0.0076, "coupling_taken_at": "Zn_Al–v_N(+1)", "Sommerfeld_factor_at_300_K": 1.0, "coefficient_at_300_K_cm³_per_s": 3.3e-09, "cross_section_cm²": {"150 K": 3.9e-16, "450 K": 3.7e-16}, "its_activation_energy_near_300_K_eV": 0.0}}, "agreement_between_methods": {"the_level_lies": {"in the gap's lower half": "HSE06, DD-r²SCAN, HISS and r²SCAN"}, "the_lower_barrier_on_the_curves_is": {"the hole's": "HSE06, DD-r²SCAN, HISS and r²SCAN"}, "the_electron's_capture_is": {"inverted": "HSE06, DD-r²SCAN, HISS and r²SCAN"}, "the_hole's_capture_is": {"inverted": "HSE06, DD-r²SCAN, HISS and r²SCAN"}, "range_of_λ_among_the_hybrids_as_percent_of_its_mean": 9}, "atoms_in_HSE06": {"orbital_that_takes_the_carrier": "By Löwdin's projections at x = 0.5 and one k-point, which can make like atoms differ, it has 20% on Al2 (mostly p), 20% on Al1 (mostly p) and 14% on Al3 (mostly p), and 3% on the half of the atoms that is furthest from the defect.", "bonds_and_near_distances_that_change_most_Å_from_+1_to_0": ["Al3–Zn1 3.523 → 3.067", "Al2–Al3 3.530 → 3.132", "Al1–Al3 3.532 → 3.135", "N1–Zn1 1.954 → 2.008", "N2–Zn1 1.955 → 2.009", "N3–Zn1 1.968 → 2.020", "N5–Al3 1.828 → 1.869", "N4–Al3 1.828 → 1.868", "N6–Al3 1.823 → 1.862"], "shortest_distances_between_a_vacancy's_neighbours_Å": ["Al–Zn 3.37 → 3.06 (3.11 in the perfect crystal)", "Al–Zn 3.38 → 3.06 (3.11 in the perfect crystal)", "Al–Al 3.39 → 3.14 (3.11 in the perfect crystal)", "Al–Zn 3.52 → 3.07 (3.07 in the perfect crystal)", "Al–Al 3.53 → 3.13 (3.07 in the perfect crystal)", "Al–Al 3.53 → 3.13 (3.07 in the perfect crystal)"], "columns": "atom | place at x = 0, in Å from the defect's middle | move to x = 1, in Å | moments at x = 0 and 1, in μB", "nearest_atoms": ["Zn1 | -0.84 0.49 0.33 | 0.19 -0.11 -0.07 | 0.10 0.00", "N1 | -0.70 2.31 -0.37 | 0.00 -0.02 0.01 | 0.01 0.00", "N2 | -2.34 -0.55 -0.37 | 0.01 0.01 0.01 | 0.01 0.00", "N3 | -0.69 0.40 2.29 | 0.00 0.00 -0.01 | 0.03 0.00", "Al1 | 2.53 0.49 0.32 | -0.13 -0.07 -0.05 | 0.19 0.00", "Al2 | 0.84 -2.44 0.32 | 0.00 0.15 -0.05 | 0.19 0.00", "Al3 | 0.83 -0.48 -2.62 | 0.00 0.00 0.33 | 0.10 0.00", "N4 | 2.41 0.42 -2.83 | -0.02 -0.01 0.02 | 0.02 0.00", "N5 | 0.84 -2.30 -2.83 | 0.00 0.02 0.02 | 0.02 0.00", "N6 | -0.73 0.42 -2.84 | 0.02 -0.01 0.02 | 0.01 0.00"]}, "curves_in_HSE06": {"columns": "x | Q in u½Å | the cell's energy in eV above its own minimum, of Zn_Al–v_N(+1) | of Zn_Al–v_N(0). Brackets mark a point that the curve leaves out, as one charge's electrons are changing their state there or before it, and a dash one that wasn't obtained.", "points": ["-1.89 | -5.42 | 2.660 | 6.392", "-1.41 | -4.05 | 1.419 | 4.609", "-0.91 | -2.63 | 0.593 | 3.093", "-0.42 | -1.22 | 0.130 | 1.846", "0.00 | 0.00 | 0.000 | 0.978", "0.25 | 0.72 | 0.049 | 0.575", "0.50 | 1.44 | 0.199 | 0.267", "0.75 | 2.15 | 0.458 | 0.070", "1.00 | 2.87 | 0.833 | 0.000", "1.36 | 3.90 | 1.570 | 0.159", "1.69 | 4.85 | (2.215) | 0.621", "2.01 | 5.78 | – | 1.423", "2.33 | 6.71 | – | 2.629"]}, "host_crystal": {"primitive_cell_Å": ["3.1071 0.0000 0.0000", "-1.5536 2.6908 0.0000", "0.0000 0.0000 4.9789"], "supercell_matrix": [[-4, 0, 0], [1, -2, 2], [2, 5, 0]], "nearest_image_Å": 12.4, "means_over_directions_in_r²SCAN": {"optical_permittivity": 4.24, "static_permittivity": 8.23, "mean_longitudinal_optical_phonon_meV": 113}, "masses_of_one_band_and_valley_in_HSE06": {"electron": {"density_of_states": 0.3, "harmonic_mean": 0.3}, "hole": {"density_of_states": 1.6, "harmonic_mean": 0.64}}}, "run_times": ["HSE06 relaxation and search for lower electronic states in our DFT code, 3 runs (159 atoms): 17 to 27 s each on one H100.", "HSE06 in our DFT code: both charges' relaxations, the points of both curves, and the searches for lower electronic states (159 atoms): 113 s on one H100.", "HSE06 relaxation of the perfect supercell, and band edges in the primitive cell, in our DFT code (160 atoms): 16 s on one H200.", "HSE06 electron–phonon couplings with the band edges in our DFT code (159 atoms): 73 s on one H100.", "DD-r²SCAN in our DFT code: both charges' relaxations, the points of both curves, and the searches for lower electronic states (159 atoms): 174 s on one H100.", "DD-r²SCAN relaxation of the perfect supercell, and band edges in the primitive cell, in our DFT code (160 atoms): 17 s on one H200.", "HISS in our DFT code: both charges' relaxations, the points of both curves, and the searches for lower electronic states (159 atoms): 145 s on one H100.", "HISS relaxation of the perfect supercell, and band edges in the primitive cell, in our DFT code (160 atoms): 34 s on one H200.", "r²SCAN in our DFT code: both charges' relaxations, the points of both curves, and the searches for lower electronic states (159 atoms): 448 s on 32 vCPUs (AMD EPYC 9755).", "r²SCAN relaxation of the perfect supercell, and band edges in the primitive cell, in our DFT code (160 atoms): 12 s on one H200."]}